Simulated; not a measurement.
{"formula": "PtVTe4", "space_group": "P2/m", "property": "altermagnetism and spin splitting", "method": {"name": "r²SCAN+rVV10", "program": "dft", "known_error": "Its classing of a given order agreed with a second analysis for all 137 antiferromagnets in our tests, so it is as sure as the calculated order and structure."}, "notes": ["These values belong to the calculated collinear order, which may well not be the real one, and another order would have others.", "The values leave out spin–orbit coupling.", "The remaining notes are on the crystal's structure and ground state.", "r²SCAN+rVV10 can give a metal moments that are too large, or that the real one lacks, and can choose the wrong order."], "structure": {"cell": {"a": 5.763, "b": 3.868, "c": 6.973, "beta": 90.75}, "sites": [["Pt", "1a", 0, 0, 0], ["V", "1f", 0, 0.5, 0.5], ["Te", "2m", 0.2628, 0, 0.3272], ["Te", "2n", 0.249, 0.5, 0.8355]], "relaxed_in": "r²SCAN+rVV10", "starting_structure": "a calculated one from the Alexandria database"}, "values": {"is_altermagnet": false, "largest_spin_moment_within_a_sphere_μB": 1.9}, "ground_state": {"method": "r²SCAN+rVV10", "program": "dft", "energy_above_hull_meV_per_atom": 84, "magnetic_order": "antiferromagnetic"}, "notes_on_the_results": {"notes": ["In the calculated order, spins are parallel out to 3.87 Å, and opposed in all of the V–V pairs at 5.76 Å and in all at 6.94 Å. The real crystal's pattern can be another.", "It isn't an altermagnet, since a translation takes one spin's atoms to the other's, which makes the two spins' bands the same at every k-point. None of the orders that were searched is one."]}}